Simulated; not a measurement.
{"property": "core-level binding energies and their shifts (XPS)", "surface": "β-Si₃N₄(0001) with 6.0 NH₂ and 6.0 NH per nm²", "species": "What this step leaves on the surface.", "step": "Next cycle's ligand exchange, on β-Si₃N₄(0001) with 6.0 NH₂ and 6.0 NH per nm²: first HfCl₄ binds at N–H and loses Cl as HCl; then NH₃ replaces the grafted group's Cl with NH₂, releasing HCl (three times); and in this step Ti(NMe₂)₄ binds at the grafted group's N–H and loses NMe₂ as HNMe₂", "equation": "Hf–N–H* + Ti(NMe₂)₄ → Hf–N–Ti(NMe₂)₃* + HNMe₂", "notation": "A star marks what is bound to the surface. The atoms before a grafted atom count the surface's hydrogens that its ligands have taken, and it may be bonded to more. NMe₂ is dimethylamido.", "molecules": ["HfCl₄, hafnium tetrachloride", "NH₃, ammonia", "Ti(NMe₂)₄, tetrakis(dimethylamido)titanium (TDMAT)", "HNMe₂, dimethylamine"], "structure_from": "r²SCAN+rVV10 in our DFT code relaxed it, after a search with a learned potential. Nothing here shows that the step occurs, and the product may have lower forms.", "series": ["Core levels after a step on β-Si₃N₄(0001) with 6.0 NH₂ and 6.0 NH per nm²: first HfCl₄ binds at N–H and loses Cl as HCl; then NH₃ replaces the grafted group's Cl with NH₂, releasing HCl (three times); and in this step TiL₄ binds at the grafted group's N–H and loses L as HL, changing the ligand L", "Core levels after a step on β-Si₃N₄(0001) with 6.0 NH₂ and 6.0 NH per nm², at a grafted M–NH₂: Ti(NMe₂)₄ binds at N–H and loses NMe₂ as HNMe₂, changing the hydroxide or amide that is grafted beneath"], "slab": "The slab was cut from the bulk crystal, with five atomic planes. Its lowest layers are held at the bulk's places, and their cut bonds are capped with H. Its top was annealed with the learned potential PET-MAD-S 1.6, and r²SCAN+rVV10 then chose among several forms. Here its cell has 45 Si, 75 N, 67 H, Hf, Ti and 6 C in all, on 1.50 nm², which makes 0.67 of the added species per nm². The crystal's own narrow channels run straight through the slab, to its held back.", "definition": "A binding energy is the energy that takes one electron out of that atom's core shell, with the other electrons relaxed and the nuclei held, as in the main line of an X-ray photoelectron spectrum (XPS). It counts from the clean face's vacuum level, with the substrate's own lines held where they are on the clean face, as spectra are aligned in practice. A measured spectrum counts from the sample's Fermi level, and so lies several eV lower, so it's the distances between the lines here, the substrate's included, that compare with one. A shift is this line less the other, so that a positive one is a higher binding energy. Its initial-state part is the change in the depth of the shell's Kohn–Sham level without a hole, and its final-state part is the rest, which is negative where the hole is better screened. Satellites, multiplets and vibrations are left out.", "method": "Plane-wave PAW DFT in VASP 6.6.1, in r²SCAN, HSE06 and PBEsol, all on that one structure, with a cutoff of 450 eV, real-space projectors, Gaussian smearing of 0.05 eV, the Γ point, and the Coulomb kernel cut off across the vacuum. The PAW files are Si_GW, N_GW, H, Hf_sv_GW, Ti_sv and C. Each energy is the difference of two self-consistent total energies, with and without the hole (ΔSCF). The hole is spherical and has no spin, and the rest of the core is frozen. The runs have no spin. The electron leaves the slab. Our own classical correction turns the thin slab, with a hole in every cell, into a thick solid with one hole. It treats the hole as a charge in a layered dielectric (after Komsa and Pasquarello, Phys. Rev. Lett. 110, 095505, 2013), whose permittivity is the slab's own answer to a field in r²SCAN. With a hole the bands' fillings are held, with few or no empty bands, so VASP's warnings of too few bands and of their order are expected. The energy is minimised until a step gains under 3 meV, or for at most 16 steps (twice, if those still gain over 30), in PBEsol from the ground state's orbitals, and then in each other functional from the last one's. That aims at the state which grows out of the ground state, though where the hole pulls an empty level down, electrons can drift into it. Charges are Bader's, from critic2, and count the hole's own. They're only a rough guide to a shift, since a hole makes its atom's basin swell, and the border between two atoms of one element moves easily. So a species' gain of Bader electrons overstates what the hole draws from the slab, most of all where its atom is bonded to the surface. A bond here is a distance within about 0.4 Å of the sum of two covalent radii.", "scale": "The calculation gives only differences, so each functional is made to match one measured line of each element, which no shift depends on: Hf 4f7/2 at 14.2 eV from the Fermi level in hafnium (as given by the X-Ray Data Booklet), with HSE06 made to match r²SCAN on HfCl4 gas instead; Ti 2p3/2 at 453.8 eV from the Fermi level in titanium (as given by the X-Ray Data Booklet), with HSE06 made to match r²SCAN on TiCl4 gas instead; N 1s at 405.52 eV in NH3 gas (as given by Jana and Herbert, 2023); C 1s at 290.84 eV in CH4 gas (as given by Wang and Chong, 2025); Si 2p3/2 at 107.1 eV in SiH4 gas (our estimate from the 107.3 eV that Ozaki et al., 2016 give for Si 2p, which we take for the doublet's centre). ", "known_errors": "Our lab check was on OH, water and small molecules on oxides, half of them on TiO₂. r²SCAN missed 14 measured shifts between two lines of one element in one sample by 0.30 eV on average, or 11% of their mean size (HSE06 by 0.31 eV and PBEsol by 0.29 eV), and by 1.1 at most, and had the right sign in 14 of the 14 of 0.2 eV or more. It missed 4 distances between lines of unlike elements by 0.34 eV on average, or 0.16% (HSE06 by 0.26 eV and PBEsol by 0.53 eV), and by 0.5 at most. That met our own marks. It had no case like this one, with such a species on this sort of substrate, so these values' errors may be larger. A transition metal's own line in a compound is less sure: r²SCAN missed 6 measured shifts of Ti, Cr, Fe and Co between gases by 0.45 eV on average, or 18% (HSE06 by 0.30 eV). The scale of Hf and Ti is set in a metallic crystal, and carries over to other materials less well. On such scales r²SCAN's binding energies of gases were off from measurements by -0.1 to +0.1 eV for Sn, -1.2 to -0.3 eV for Ti, -1.1 to -0.3 eV for Cr, +0.3 to +0.4 eV for Fe and +0.2 to +0.9 eV for Co (at most 0.3%), and no other element was tested. A distance between such a line and another element's has that error too, and shifts between like compounds should be surer. On the molecules by which we chose the PAW files, r²SCAN's shifts differed on average from those of all-electron PySCF, whose whole core relaxes, by 0.04 eV for Hf (2%; 3 molecules; 0.25 eV in the final-state part alone), 0.09 eV for Ti (3%; 3 molecules; 0.10 eV in the final-state part alone), 0.04 eV for N (1%; 8 molecules; 0.02 eV in the final-state part alone), 0.05 eV for C (1%; 10 molecules; 0.03 eV in the final-state part alone) and 0.18 eV for Si (7%; 6 molecules; 0.11 eV in the final-state part alone). In tests on a few insulators and semiconductors, a line moved by 0.03 eV on average and 0.16 at most with the holes twice as far apart, at the same coverage (21 holes, in PBEsol); by 0.03 eV on average and 0.10 at most with a thicker slab (9 holes, in PBEsol); by 0.01 eV on average and 0.08 at most with a finer k-mesh (15 holes, in PBEsol); by 0.03 eV on average and 0.13 at most with a cutoff of 600 eV and exact projectors (9 holes, in r²SCAN). Between our thin slabs of one compound, the distance of the substrate's own lines from each other varies by up to about 0.4 eV (0.7 in SrTiO₃). No shift of a surface species from a free molecule was checked against measurements, and such a one also has the error of the face's vacuum level. The lines are for this coverage, and include the field of the species in the other cells. In three PBEsol tests outside metals, a quarter of the coverage moved a line by 0.14 to 0.37 eV, or 14 to 27% of the species' change to the vacuum level. A line also depends on its structure: bonds 0.02 Å shorter moved one molecule's Hf 4f by 0.22 eV.", "substrate": {"about": "Its own lines are of a hole on one atom near the clean slab's middle, which is only 4 Å under its outermost atoms, moved by their initial-state shifts to the mean of that element's atoms there.", "binding_energy_eV": {"Si 2p3/2": {"r²SCAN": 104.67, "HSE06": 104.68, "PBEsol": 104.55}, "N 1s": {"r²SCAN": 400.42, "HSE06": 400.44, "PBEsol": 400.55}}, "standard_deviation_of_those_atoms'_levels_in_r²SCAN_eV": {"Si": 0.05, "N": 0.1}, "electronic_permittivity_in_the_slab's_middle_in_r²SCAN": 4.1, "change_of_the_vacuum_level_from_the_clean_face's_in_r²SCAN_eV": 0.34}, "lines": [{"line": "Hf 4f7/2", "atom": "Hf1", "which_is": "Hf in C6H24HfN6Ti, bonded to 3 N, and to 4 N of the surface", "atoms_like_it_with_itself": 1, "bond_lengths_ang": {"N": [2.1, 2.26, 2.28], "surface N": [2.12, 2.14, 2.49, 2.73]}, "height_over_the_clean_face's_outermost_heavy_atom_ang": 0.6, "binding_energy_eV": {"r²SCAN": 19.29, "HSE06": 19.24, "PBEsol": 18.93}, "shifts": [{"from": "free HfCl4's Hf bonded to 4 Cl", "eV": {"r²SCAN": -4.98, "HSE06": -5.03, "PBEsol": -4.96}, "initial-state_part_in_r²SCAN_eV": -3.68, "final-state_part_in_r²SCAN_eV": -1.3}], "in_r²SCAN": {"bader_charge_without_and_with_the_hole_e": [2.49, 2.53], "species'_gain_of_bader_electrons_with_the_hole": 0.53, "correction_for_the_hole's_images_already_included_eV": 2.33}}, {"line": "Ti 2p3/2", "atom": "Ti2", "which_is": "Ti in C6H24HfN6Ti, bonded to 5 N", "atoms_like_it_with_itself": 1, "bond_lengths_ang": {"N": [1.91, 1.94, 1.99, 2.11, 2.2]}, "height_over_the_clean_face's_outermost_heavy_atom_ang": 3.1, "binding_energy_eV": {"r²SCAN": 459.97, "HSE06": 460.01, "PBEsol": 459.64}, "shifts": [{"from": "free Ti(NMe2)4's Ti bonded to 4 N", "eV": {"r²SCAN": -0.6, "HSE06": -0.55, "PBEsol": -0.66}, "initial-state_part_in_r²SCAN_eV": 0.31, "final-state_part_in_r²SCAN_eV": -0.91}], "in_r²SCAN": {"bader_charge_without_and_with_the_hole_e": [2.1, 1.82], "species'_gain_of_bader_electrons_with_the_hole": 0.15, "correction_for_the_hole's_images_already_included_eV": 2.62}}, {"line": "N 1s", "atom": "N3", "which_is": "N in C6H24HfN6Ti, bonded to 2 H, Ti and Hf", "atoms_like_it_with_itself": 1, "bond_lengths_ang": {"H": [1.01, 1.02], "Ti": [2.2], "Hf": [2.28]}, "height_over_the_clean_face's_outermost_heavy_atom_ang": 2.4, "binding_energy_eV": {"r²SCAN": 401.51, "HSE06": 401.57, "PBEsol": 401.53}, "shifts": [{"from": "the substrate's own line", "eV": {"r²SCAN": 1.09, "HSE06": 1.14, "PBEsol": 0.98}, "initial-state_part_in_r²SCAN_eV": 0.48, "final-state_part_in_r²SCAN_eV": 0.61}, {"from": "free NH3's N bonded to 3 H", "eV": {"r²SCAN": -4.01, "HSE06": -3.95, "PBEsol": -3.99}, "initial-state_part_in_r²SCAN_eV": -1.23, "final-state_part_in_r²SCAN_eV": -2.78}], "in_r²SCAN": {"bader_charge_without_and_with_the_hole_e": [-1.39, -1.28], "species'_gain_of_bader_electrons_with_the_hole": 0.18, "correction_for_the_hole's_images_already_included_eV": 2.5}}, {"line": "N 1s", "atom": "N4", "which_is": "N in C6H24HfN6Ti, bonded to 2 H, Ti and Hf", "atoms_like_it_with_itself": 1, "bond_lengths_ang": {"H": [1.02, 1.02], "Ti": [2.11], "Hf": [2.26]}, "hydrogen_bonds": ["donated to N, 2.33 Å from the H"], "height_over_the_clean_face's_outermost_heavy_atom_ang": 1.7, "binding_energy_eV": {"r²SCAN": 401.78, "HSE06": 401.88, "PBEsol": 401.77}, "shifts": [{"from": "the substrate's own line", "eV": {"r²SCAN": 1.36, "HSE06": 1.44, "PBEsol": 1.22}, "initial-state_part_in_r²SCAN_eV": 0.9, "final-state_part_in_r²SCAN_eV": 0.46}, {"from": "free NH3's N bonded to 3 H", "eV": {"r²SCAN": -3.74, "HSE06": -3.64, "PBEsol": -3.75}, "initial-state_part_in_r²SCAN_eV": -0.81, "final-state_part_in_r²SCAN_eV": -2.93}], "in_r²SCAN": {"bader_charge_without_and_with_the_hole_e": [-1.4, -1.29], "species'_gain_of_bader_electrons_with_the_hole": 0.17, "correction_for_the_hole's_images_already_included_eV": 2.46}}, {"line": "C 1s", "atom": "C5", "which_is": "C in C6H24HfN6Ti, bonded to 3 H and N", "atoms_like_it_with_itself": 6, "bond_lengths_ang": {"H": [1.09, 1.1, 1.1], "N": [1.44]}, "height_over_the_clean_face's_outermost_heavy_atom_ang": 6.1, "binding_energy_eV": {"r²SCAN": 289.69, "HSE06": 289.7, "PBEsol": 289.64}, "shifts": [{"from": "free Ti(NMe2)4's C bonded to 3 H and N (the mean of 8 such atoms, at 290.83 eV in r²SCAN, which lie from 290.77 to 290.88)", "eV": {"r²SCAN": -1.14, "HSE06": -1.15, "PBEsol": -1.16}, "initial-state_part_in_r²SCAN_eV": -0.44, "final-state_part_in_r²SCAN_eV": -0.7}], "in_r²SCAN": {"bader_charge_without_and_with_the_hole_e": [0.39, -0.73], "species'_gain_of_bader_electrons_with_the_hole": 0.12, "range_of_the_like_atoms'_initial-state_shifts_from_this_one_eV": [-0.17, 0.23], "correction_for_the_hole's_images_already_included_eV": 2.85}}, {"line": "N 1s", "atom": "N6", "which_is": "N in C6H24HfN6Ti, bonded to 2 H and Hf", "atoms_like_it_with_itself": 1, "bond_lengths_ang": {"H": [1.01, 1.01], "Hf": [2.1]}, "height_over_the_clean_face's_outermost_heavy_atom_ang": 1.9, "binding_energy_eV": {"r²SCAN": 400.87, "HSE06": 400.89, "PBEsol": 400.96}, "shifts": [{"from": "the substrate's own line", "eV": {"r²SCAN": 0.45, "HSE06": 0.45, "PBEsol": 0.41}, "initial-state_part_in_r²SCAN_eV": -0.1, "final-state_part_in_r²SCAN_eV": 0.55}, {"from": "free NH3's N bonded to 3 H", "eV": {"r²SCAN": -4.65, "HSE06": -4.63, "PBEsol": -4.56}, "initial-state_part_in_r²SCAN_eV": -1.81, "final-state_part_in_r²SCAN_eV": -2.84}], "in_r²SCAN": {"bader_charge_without_and_with_the_hole_e": [-1.35, -1.25], "species'_gain_of_bader_electrons_with_the_hole": 0.2, "correction_for_the_hole's_images_already_included_eV": 2.42}}, {"line": "N 1s", "atom": "N7", "which_is": "N in C6H24HfN6Ti, bonded to 2 C and Ti", "atoms_like_it_with_itself": 3, "bond_lengths_ang": {"C": [1.44, 1.45], "Ti": [1.94]}, "height_over_the_clean_face's_outermost_heavy_atom_ang": 3.3, "binding_energy_eV": {"r²SCAN": 401.62, "HSE06": 401.64, "PBEsol": 401.8}, "shifts": [{"from": "the substrate's own line", "eV": {"r²SCAN": 1.2, "HSE06": 1.21, "PBEsol": 1.25}, "initial-state_part_in_r²SCAN_eV": 1.05, "final-state_part_in_r²SCAN_eV": 0.15}, {"from": "free Ti(NMe2)4's N bonded to 2 C and Ti", "eV": {"r²SCAN": -1.21, "HSE06": -1.25, "PBEsol": -1.2}, "initial-state_part_in_r²SCAN_eV": -0.37, "final-state_part_in_r²SCAN_eV": -0.84}], "in_r²SCAN": {"bader_charge_without_and_with_the_hole_e": [-1.22, -1.2], "species'_gain_of_bader_electrons_with_the_hole": 0.12, "range_of_the_like_atoms'_initial-state_shifts_from_this_one_eV": [-0.2, 0.07], "correction_for_the_hole's_images_already_included_eV": 2.6}}, {"line": "N 1s", "atom": "N8", "which_is": "surface N bonded to 2 H and Si, and to Hf of the species", "atoms_like_it_with_itself": 2, "bond_lengths_ang": {"H": [1.02, 1.02], "Si": [1.77], "species Hf": [2.73]}, "hydrogen_bonds": ["donated to N, 2.12 Å from the H"], "height_over_the_clean_face's_outermost_heavy_atom_ang": 0.0, "binding_energy_eV": {"r²SCAN": 402.27, "HSE06": 402.28, "PBEsol": 402.21}, "shifts": [{"from": "the substrate's own line", "eV": {"r²SCAN": 1.85, "HSE06": 1.84, "PBEsol": 1.66}, "initial-state_part_in_r²SCAN_eV": 1.28, "final-state_part_in_r²SCAN_eV": 0.57}], "in_r²SCAN": {"bader_charge_without_and_with_the_hole_e": [-1.62, -1.44], "range_of_the_like_atoms'_initial-state_shifts_from_this_one_eV": [0.0, 0.07], "correction_for_the_hole's_images_already_included_eV": 2.28}}, {"line": "N 1s", "atom": "N9", "which_is": "surface N bonded to H and Si, and to Hf of the species", "atoms_like_it_with_itself": 1, "bond_lengths_ang": {"H": [1.02], "Si": [1.71], "species Hf": [2.12]}, "hydrogen_bonds": ["accepted from N, 2.08 Å from the H"], "height_over_the_clean_face's_outermost_heavy_atom_ang": -0.1, "binding_energy_eV": {"r²SCAN": 400.19, "HSE06": 400.23, "PBEsol": 400.34}, "shifts": [{"from": "the substrate's own line", "eV": {"r²SCAN": -0.23, "HSE06": -0.21, "PBEsol": -0.21}, "initial-state_part_in_r²SCAN_eV": -0.35, "final-state_part_in_r²SCAN_eV": 0.12}], "in_r²SCAN": {"bader_charge_without_and_with_the_hole_e": [-1.73, -1.44], "correction_for_the_hole's_images_already_included_eV": 2.26}}, {"line": "N 1s", "atom": "N10", "which_is": "surface N bonded to 2 Si, and to Hf of the species", "atoms_like_it_with_itself": 1, "bond_lengths_ang": {"Si": [1.68, 1.69], "species Hf": [2.14]}, "height_over_the_clean_face's_outermost_heavy_atom_ang": -1.5, "binding_energy_eV": {"r²SCAN": 399.54, "HSE06": 399.59, "PBEsol": 399.72}, "shifts": [{"from": "the substrate's own line", "eV": {"r²SCAN": -0.88, "HSE06": -0.84, "PBEsol": -0.83}, "initial-state_part_in_r²SCAN_eV": -0.77, "final-state_part_in_r²SCAN_eV": -0.11}], "in_r²SCAN": {"bader_charge_without_and_with_the_hole_e": [-2.16, -1.64], "correction_for_the_hole's_images_already_included_eV": 2.18}}], "agreement_of_the_functionals": {"shifts_whose_sign_they_agree_on": 14, "shifts_whose_sign_they_disagree_on": 0, "their_mean_span": "0.09 eV, or 4% of the shifts' mean size"}, "clean_face's_top_atoms'_binding_energies_in_r²SCAN_eV": ["N bonded to 2 H and Si, 0.0 Å deep: 402.16", "N bonded to H and 2 Si, 1.5 Å deep: 400.95", "N bonded to 3 Si, 1.2 Å deep: 400.59", "N bonded to 3 Si, 2.9 Å deep: 400.64"], "structure": {"about": "In Å, with z along the outward normal. The atoms with lines are numbered, and the rest of the species and the slab's nearest atoms follow.", "cell_ang": [[13.158, 0.0, 0.0], [-6.579, 11.395, 0.0], [0.0, 0.0, 26.0]], "atoms": ["Hf1 0.00 0.00 0.00", "Ti2 -0.31 2.36 2.52", "N3 1.12 0.86 1.80", "N4 -1.45 1.37 1.05", "C5 -0.86 2.27 5.43", "N6 0.01 -1.64 1.31", "N7 1.16 3.63 2.63", "N8 0.71 2.57 -0.61", "N9 -1.71 -1.06 -0.68", "N10 0.40 0.01 -2.10", "H -2.11 0.77 1.54", "H -2.04 1.95 0.44", "H 2.01 1.31 1.63", "H 0.73 -1.87 1.99", "H -0.52 -2.47 1.13", "H 1.31 0.14 2.49", "C -3.09 3.60 2.60", "N -1.66 3.81 2.68", "C -1.44 5.14 3.21", "H -3.58 4.36 1.96", "H -3.33 2.61 2.21", "H -3.56 3.70 3.59", "H -0.38 5.32 3.38", "H -1.96 5.28 4.17", "H -1.82 5.93 2.54", "C -0.50 0.11 4.46", "N -0.57 1.53 4.22", "H -0.45 -0.46 3.53", "H -1.39 -0.24 5.01", "H 0.38 -0.16 5.08", "H -0.11 2.08 6.20", "H -0.88 3.34 5.23", "H -1.84 1.98 5.85", "C 2.24 3.38 3.56", "C 1.47 4.73 1.77", "H 1.99 2.56 4.24", "H 3.18 3.12 3.04", "H 2.46 4.27 4.17", "H 0.64 4.94 1.08", "H 1.66 5.66 2.34", "H 2.38 4.54 1.17", "H -2.34 -1.29 0.08", "H 1.28 2.82 0.20", "H -0.08 3.22 -0.63", "Si 2.08 -0.13 -2.12", "Si -0.59 0.06 -3.47", "Si -2.10 -2.05 -2.01", "Si 1.70 2.75 -2.06", "H -4.20 -5.69 -0.51", "H -3.08 0.29 -1.47", "H -4.06 3.34 0.21", "H -1.96 3.26 -1.47", "H -2.06 5.98 0.24", "N -3.91 2.82 -0.64", "H 0.10 -4.07 -0.48", "H -4.25 1.87 -0.56", "N 2.27 -0.85 -0.54", "H 3.02 -0.56 0.07", "H -0.69 6.57 -0.50", "N 2.78 1.43 -1.92", "N -3.82 -2.33 -1.90", "N 2.58 -0.97 -3.53", "H -3.91 -4.22 0.22", "N -1.62 -1.33 -3.51", "N -3.88 -4.75 -0.64"]}, "run_times": ["the ground state of a slab in VASP, in PBEsol and then r²SCAN and then HSE06, with its answer to a field (195 atoms): 2,179 s on 16 vCPUs (AMD EPYC).", "a core hole of a slab in VASP, in PBEsol and then r²SCAN and then HSE06, 10 runs (195 atoms): 1,079 to 2,236 s each on 16 vCPUs (AMD EPYC, Intel Xeon)."]}